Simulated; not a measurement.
{"formula": "Ni3(SeO3)3·H2O", "space_group": "P-1", "property": "band gap and magnetic moments under pressure", "method": {"name": "r²SCAN+U (U = 2.4 eV on Ni), from cells of slightly less and more volume with the shape and atoms relaxed, at 0 K", "program": "dft", "known_error": "In our tests of r²SCAN on nine mostly stiff crystals without moments, the gap's dE/d ln V was on average 1.0 eV from the measured one and its dE/dP 7 meV per GPa, though a soft crystal's error per GPa can be many times that, and those tests say nothing of a magnet's slopes."}, "notes": ["The remaining notes are on the crystal's structure and ground state.", "In our tests on oxides of divalent Mn or Ni, the gap in r²SCAN with a U was mostly too narrow, by up to 1.8 eV.", "r²SCAN+U can choose the wrong magnetic order, or give one to a crystal that really has none."], "caution": "Some of these results are doubtful; see the notes after them.", "structure": {"cell": {"a": 8, "b": 8.17, "c": 8.43, "alpha": 69.49, "beta": 62.62, "gamma": 67.87}, "sites": [["Ni", "1a", 0, 0, 0], ["Ni", "1h", 0.5, 0.5, 0.5], ["Ni", "2i", 0.1523, 0.5374, 0.3008], ["Ni", "2i", 0.2103, 0.3669, 0.8898], ["H", "2i", 0.4406, 0.3132, 0.0919], ["H", "2i", 0.4633, 0.6217, 0.8189], ["Se", "2i", 0.0676, 0.7368, 0.7363], ["Se", "2i", 0.2981, 0.1702, 0.5605], ["Se", "2i", 0.3246, 0.8297, 0.2027], ["O", "2i", 0.0373, 0.4462, 0.1701], ["O", "2i", 0.0503, 0.1914, 0.0623], ["O", "2i", 0.096, 0.3276, 0.5252], ["O", "2i", 0.1983, 0.7873, 0.1106], ["O", "2i", 0.2091, 0.0161, 0.7437], ["O", "2i", 0.2925, 0.6049, 0.7399], ["O", "2i", 0.306, 0.6372, 0.3768], ["O", "2i", 0.364, 0.2906, 0.6456], ["O", "2i", 0.4138, 0.3757, 0.1863], ["O", "2i", 0.4445, 0.2244, 0.9523]], "relaxed_in": "r²SCAN+U (U = 2.4 eV on Ni)", "starting_structure": "a measured one from the Crystallography Open Database"}, "values": {"gap_slope_with_pressure_meV_per_GPa": -19.0, "gap_slope_with_log_volume_eV": 0.86, "least_direct_gap_slope_with_log_volume_eV": 0.65, "log_moment_slope_with_log_volume": 0.01, "hydrostatic_bulk_modulus_GPa": 45.1}, "ground_state": {"method": "r²SCAN+U", "program": "dft", "energy_above_hull_meV_per_atom": 0, "band_gap_eV": 3.43, "magnetic_order": "antiferromagnetic", "kind_of_order_is_decided_in_this_method": false}, "notes_on_the_results": {"notes": ["With 2% less and more volume (steps of 0.02 in ln V), and the shape and atoms relaxed, in the same magnetic order, the pressure changes by +0.96 and −0.85 GPa, which is a bulk modulus of 45.1 GPa. Each 1% of volume changes a by 0.19%, b by 0.45% and c by 0.42%, and the angles too.", "The r²SCAN+U gap changes by −15 meV when squeezed and by +20 meV when stretched, so dE/d ln V is 0.86 eV and dE/dP is −19.0 meV per GPa.", "The least direct gap changes by −11 meV when squeezed and by +15 meV when stretched, so its dE/d ln V is 0.65 eV and its dE/dP is −14.3 meV per GPa.", "The integral of the spin density's size, which is 0.33 μB per atom, changes by −0.03% when squeezed and by +0.02% when stretched, so d ln m/d ln V is 0.01.", "A slope of under 1 eV in the volume is within the method's error, so even its sign is unsure.", "The remaining notes are on the crystal's structure and ground state.", "The magnetic order is undecided, since the lowest states are too close to rank with confidence.", "In rougher runs, whose k-points may differ, another magnetic order lies only 1.2 meV per Ni above the one that is given, and has a gap in r²SCAN+U that is about 0.3 eV narrower."]}, "run_times": {"this_property": ["r²SCAN+U relaxation in a fixed cell, 9 runs (72 atoms, 48 k-points, spin-polarised): from 4.8 min (4 steps) to 11 min (9 steps) on 16 vCPUs (AMD EPYC), summing to 72 min.", "r²SCAN+U single point with band energies, 3 runs (72 atoms, 48 k-points, spin-polarised): from 1.7 min (bands at 31 k-points) to 2.4 min (bands at 29 k-points) on 16 vCPUs (AMD EPYC), summing to 6.2 min.", "Together these used 21 vCPU-hours."]}}